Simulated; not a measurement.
{"formula": "AuIn5Se8", "space_group": "C2", "property": "spin–orbit splittings at the band edges", "method": {"name": "r²SCAN with spin–orbit coupling", "program": "dft", "known_error": "In our tests on 11 semiconductors with no atom heavier than tellurium, r²SCAN's split-off energies were typically 5% under the measured ones (in Carrier and Wei, arXiv:cond-mat/0403409), while its gaps are usually too narrow, and its spin splittings have had only one test against measurement (Sakano et al., arXiv:1205.3005)."}, "notes": ["The bands, and so the gap, were made self-consistent with spin–orbit coupling, with no atom moved."], "caution": "Some of these results are doubtful; see the notes after them.", "values": {"r²SCAN_gap_without_the_coupling_eV": 0.29, "r²SCAN_gap_with_the_coupling_eV": 0.25, "valence_top_at": "Γ", "conduction_bottom_at": "Γ", "valence_spin_splitting_meV": 2, "valence_spin_splitting_coefficient_α_eV_Å": 0.43, "conduction_spin_splitting_meV": 0, "conduction_spin_splitting_coefficient_α_eV_Å": 0.13}, "structure": {"cell": {"a": 8.226, "b": 11.602, "c": 8.246, "beta": 90.37}, "sites": [["Au", "2a", 0, 0, 0], ["In", "2a", 0, 0.479, 0], ["In", "2b", 0, 0.489, 0.5], ["In", "2b", 0, 1.0041, 0.5], ["In", "4c", 0.2374, 0.2408, 0.2398], ["Se", "4c", 0.0162, 0.6253, 0.2478], ["Se", "4c", 0.0344, 0.1327, 0.7508], ["Se", "4c", 0.2428, 0.8553, 0.0261], ["Se", "4c", 0.2442, 0.8569, 0.481]], "relaxed_in": "r²SCAN+rVV10", "starting_structure": "a guess, made by putting other elements into another crystal's structure, and relaxing or resizing it with learned potentials"}, "ground_state": {"method": "r²SCAN+rVV10", "program": "dft", "energy_above_hull_meV_per_atom": 25, "magnetic_order": "none"}, "notes_on_the_results": {"notes": ["r²SCAN's gap with the coupling, 0.25 eV, is well under HSE06's with spin–orbit coupling, 0.68, which can make the spin splittings many times too large.", "Without the coupling, neither edge is a threefold level that lies clear of the other bands, so no split-off energy is given.", "Spins at the valence edge: the band's two branches lie 1.9 meV apart. The edge lies 0.008 Å⁻¹ from Γ, where time reversal makes them meet, and under 1 meV higher than the band there. Near Γ they part by 2αk, with a linear coefficient α of 0.43 eV Å along [1 0 1], 0.13 along [1 0 −1], and next to nothing at right angles to both. The edge's offset is partly in a direction with less splitting, and parts the levels only as 0.002 Å⁻¹ would at the largest α. The spins keep mostly to one axis, roughly along [1 0 2]. Their component along it makes up 92% of their squared length, with each direction of k weighted by its splitting squared. Rashba's pattern makes up 9% of the spins' squared length, with the same weights.", "Spins at the conduction edge: the band's two branches lie within 1 meV of each other. Near Γ they part by 2αk, with a linear coefficient α of 0.13 eV Å roughly along [2 0 3], under 0.05 roughly along [3 0 −2], and next to nothing at right angles to both. The spins turn the opposite way to k as k goes round the point, in Dresselhaus's pattern. Their component along any one axis makes up at most 87% of their squared length, with each direction of k weighted by its splitting squared. Rashba's pattern makes up 3% of the spins' squared length, with the same weights.", "The remaining notes are on the crystal's structure and ground state.", "In r²SCAN+rVV10, a gap as narrow as this crystal's is often half the real one, or less."]}, "run_times": {"this_property": ["r²SCAN single point (14 atoms, 30 k-points): 26 s on 4 vCPUs (AMD EPYC).", "r²SCAN single point (14 atoms, 128 k-points): 18 s on 16 vCPUs (AMD EPYC).", "r²SCAN single point with band energies (14 atoms, 63 k-points, bands at 113 k-points): 22 s on 16 vCPUs (AMD EPYC).", "r²SCAN single point with band energies, 2 runs (14 atoms, 63 k-points, bands at 5 k-points): 26 to 30 s each on 4 vCPUs (AMD EPYC).", "r²SCAN+SOC single point with band energies (14 atoms, 45 k-points, with a search for the band edges over many further k-points): 1.7 min on 16 vCPUs (AMD EPYC).", "Together these used 43 vCPU-minutes."]}}